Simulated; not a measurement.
{"formula": "CaAgVO4", "space_group": "P2_1/m", "property": "band gap", "method": {"name": "HSE06, without phonons or spin–orbit coupling, but for the values that name the coupling", "program": "dft"}, "notes": ["HSE06's band edges were sought on its k-mesh, at points where the ground state's bands lie at or near their edges, and where its own levels pointed to a narrower gap. So a place that symmetry doesn't fix is usually taken from those bands, and is only rough.", "Coordinates of k are in the reciprocal axes of the conventional cell."], "caution": "The crystal's structure or ground state is in some doubt; see the notes after the results.", "structure": {"cell": {"a": 6.078, "b": 5.947, "c": 6.743, "beta": 86.37}, "sites": [["Ag", "2e", -0.0199, 0.25, 0.1204], ["Ca", "2e", 0.6714, 0.25, 0.577], ["V", "2e", 0.1702, 0.25, 0.649], ["O", "2e", 0.0583, 0.25, 0.4244], ["O", "2e", 0.9368, 0.25, 0.8139], ["O", "4f", 0.3438, 0.0265, 0.6649]], "relaxed_in": "r²SCAN", "starting_structure": "a calculated one from the Alexandria database"}, "values": {"band_gap_eV": 4.34, "gap_type": "indirect", "valence_top_at": "near k = (0.5, 0.32, 0)", "conduction_bottom_at": "zone-boundary point k = (0.5, 0, 0)", "least_direct_gap_eV": 4.42, "least_direct_gap_at": "zone-boundary point k = (0.5, 0, 0)", "band_gap_with_spin_orbit_eV": 4.3}, "ground_state": {"method": "r²SCAN", "program": "dft", "energy_above_hull_meV_per_atom": 88, "band_gap_eV": 3.11, "magnetic_order": "none"}, "notes_on_the_results": {"notes": ["The gap with spin–orbit coupling is HSE06's, less the 0.04 eV that the coupling takes from the gap in r²SCAN on this structure.", "The remaining notes are on the crystal's structure and ground state.", "The crystal lies 88 meV per atom above another structure of this formula, in space group Pnma."], "on_the_method": {"known_error": "In our tests on 35 oxides of early transition metals to which it gave over 4 eV, HSE06's gap was always wider than the measured one, mostly an edge of absorption, by 1.0 eV on average."}}, "run_times": {"this_property": ["HSE06 single point with band energies (14 atoms, 24 k-points, bands at 6 k-points): 18 s on 16 vCPUs (AMD EPYC).", "r²SCAN+SOC single point with band energies (14 atoms, 40 k-points, with a search for the band edges over many further k-points): 15 s on 16 vCPUs (AMD EPYC).", "Together these used 8.8 vCPU-minutes.", "Of these, the runs added for a study of the band edges with spin–orbit coupling (methods run: r²SCAN+SOC) used 4.0 vCPU-minutes.", "A calculation may also rest on runs that weren't added for it."]}}